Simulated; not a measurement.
{"formula": "SrCd3Cl8", "space_group": "R-3m", "property": "effective masses", "method": {"name": "r²SCAN+rVV10 without spin–orbit coupling or phonons, as the bare bands' conductivity masses, averaged over each edge's carriers at 300 K", "program": "The DFT code and BoltzTraP2 26.3.1", "known_error": "In our tests against HSE06 with spin–orbit coupling, r²SCAN's mean masses were 8% off for the electrons of 12 semiconductors and 13% off for the holes of nine, which were mostly too light."}, "notes": ["A carrier's mass is the harmonic mean over directions.", "The distance to the next band is the least at one k-point, among the states within 0.1 eV of the edge.", "The remaining notes are on the crystal's structure and ground state.", "The gap of a halide in r²SCAN+rVV10 is typically 25 to 35% too narrow, by our tests."], "structure": {"cell": {"a": 7.949, "c": 17.243}, "sites": [["Sr", "3a", 0, 0, 0], ["Cd", "9e", 0.5, 0, 0], ["Cl", "6c", 0, 0, 0.2504], ["Cl", "18h", 0.1542, 0.8458, 0.5838]], "relaxed_in": "r²SCAN+rVV10", "starting_structure": "a calculated one from the Alexandria database"}, "values": {"electron_mass_mₑ": 0.42, "electron_masses_by_direction_mₑ": {"in the ab plane": 0.39, "along c": 0.46}, "electron_density_of_states_mass_mₑ": 0.41, "effective_density_of_conduction_states_at_300_K_per_cm3": 6.5e+18, "conduction_bottom_at": "Γ", "distance_to_the_next_conduction_band_eV": 0.9, "hole_mass_mₑ": 2.6, "hole_masses_by_direction_mₑ": {"in the ab plane": 4.3, "along c": 1.5}, "hole_density_of_states_mass_mₑ": 8.9, "effective_density_of_valence_states_at_300_K_per_cm3": 6.7e+20, "valence_top_at": "Γ", "distance_to_the_next_valence_band_eV": 0.0}, "ground_state": {"method": "r²SCAN+rVV10", "program": "dft", "energy_above_hull_meV_per_atom": 48, "magnetic_order": "none"}, "run_times": {"this_property": ["r²SCAN+rVV10 single point with band energies (12 atoms, 3×3×3 k-mesh, bands at 31 k-points): 22 s on 4 vCPUs (Intel Xeon).", "r²SCAN+rVV10 single point with band energies, 4 runs (12 atoms, 3×3×3 k-mesh): from 9 s (bands at 187 k-points) to 32 s (bands at 320 k-points) on 16 vCPUs (Intel Xeon), summing to 73 s.", "BoltzTraP2, band interpolation and Boltzmann transport (12 atoms, 8 bands, 388 irreducible k-points): 9 s on 4 vCPUs (Intel Xeon).", "Together these used 22 vCPU-minutes."]}}